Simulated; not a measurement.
{"formula": "HfCu2Ga2", "space_group": "I4/mmm", "property": "optical response and colour of a metal", "method": {"name": "r²SCAN", "program": "dft", "known_error": "In our tests on 21 metals, its reflectance near 633 nm missed the measured one by 4 percentage points in the median, but by 19 to 28 in copper, TiN and AuAl₂, and in an earlier test by 38 in VN."}, "notes": ["The spectrum is that of independent particles, without local fields or spin–orbit coupling. The free electrons' damping isn't calculated, but taken as 0.1 eV. The transitions between bands are smeared by 0.1 eV, and their lifetimes, which would smooth peaks and dips, are left out.", "A reflectance is a flat surface's at normal incidence, and the colour is that of its mirror reflection in daylight. They and ε are means over polarisations. The film is free-standing and has that mean ε, and the sunlight is AM1.5G. The sphere is far smaller than the wavelength, and a value for a range is a mean over photon energy. The dip is the lowest clear local minimum from 390 to 750 nm, and its place is only rough.", "r²SCAN puts the filled d bands of Cu too high, so any transitions from them begin too low, in a true metal by some tenths of an eV.", "The lowest plasmon is taken as the first energy at which ε₁ rises through zero with an ε₂ under 2, or under 5 if that zero is sharp. The strongest peak of energy loss can lie far higher. Over 8 eV ε₁ often grazes zero, so the plasmon can be many eV wide, and another zero could have counted. Its energy hasn't been tested against measurement."], "values": {"unscreened_plasma_energy_of_free_electrons_eV": 5.89, "least_unscreened_plasma_energy_over_polarisations_eV": 5.49, "polarisation_of_plasmon_and_onset": "along c", "lowest_plasmon_eV": 15.21, "interband_onset_eV": null, "reflectance_percent": {"450 nm": 38, "550 nm": 49, "633 nm": 47, "650 nm": 47}, "permittivity_at_633_nm": {"ε1": 0.67, "ε2": 14}, "dip_in_reflectance": {"wavelength_nm": 440, "reflectance_percent": 37}, "interband_ε2": {"0.5 eV": 53, "0.75 eV": 34, "1 eV": 25, "1.25 eV": 17, "1.5 eV": 13, "2 eV": 14, "3 eV": 11, "5 eV": 11}, "colour_CIELAB": {"L*": 75, "a*": -3, "b*": 11, "C*": 11}, "sunlight_absorbed_by_an_opaque_piece_percent": 41, "daylight_through_a_10_nm_film_percent": 32, "width_of_hyperbolic_range_eV": 0.0, "absorption_of_a_small_sphere_in_water_um2_per_um3": {"400 to 700 nm": 19, "700 to 1350 nm": 7.1}, "mean_interband_ε2_from_800_to_2500_nm": 27}, "structure": {"cell": {"a": 3.823, "c": 10.349}, "sites": [["Hf", "2a", 0, 0, 0], ["Cu", "4d", 0, 0.5, 0.25], ["Ga", "4e", 0, 0, 0.3867]], "relaxed_in": "r²SCAN", "starting_structure": "a calculated one from the Alexandria database"}, "ground_state": {"method": "r²SCAN", "program": "dft", "energy_above_hull_meV_per_atom": 82, "magnetic_order": "none"}, "notes_on_the_results": {"notes": ["The free electrons' plasma energy is 5.89 eV (5.5 across c and 6.6 along c). The plasmon is given for light polarised along c, where the crystal conducts best. That polarisation's ε₁ first rises through zero at 2.57 eV, but with an ε₂ of 9.2 that is too damped to count as a plasmon. The lowest zero that is sharp, or has little loss, is the plasmon at 15.21 eV.", "Up to 8 eV, the mean ε₂ of the transitions between bands has local peaks of 53 at 0.5 eV and 15 at 3.8 eV. For light polarised along c, the ε₂ of the transitions between bands is already over 1 at 0.3 eV, the lowest energy that is looked at, so no onset is given. A clear window, in which it stays under 1 just above the plasmon, is looked for only where the plasmon lies under 5 eV.", "At 633 nm, by axis, ε is 1.6 + 15i across c and −1.2 + 13i along c. Depending on the polarisation, it reflects 47% across c and 49% along c, a contrast of 2 points.", "Between 0.5 and 5 eV, a small sphere of it in water absorbs with its most prominent peak at 2.56 eV, where its cross-section for each volume is 23 μm² per μm³ and ε is −0.09 + 9.2i for the polarisation that absorbs most. By 5 eV that cross-section has risen further, to 49. The sphere's plasmon needs ε₁ near −3.5 and a small ε₂.", "From 3.91 eV to 4.65 eV, ε₁ is negative for one polarisation and positive for another, and that is the widest of several such stretches. But to count as hyperbolic it has to be larger in size than ε₂ in both, and no such range is 0.05 eV wide. Within that stretch it comes nearest at 4.20 eV, where ε is −1.9 + 13i across c and 3.0 + 12i along c."]}, "run_times": {"this_property": ["r²SCAN single point with independent-particle optics (5 atoms, 864 k-points, 75 bands, k·p interpolation between the k-points): 89 s on 4 vCPUs (Intel Xeon)."]}}